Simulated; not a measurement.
{"formula": "BaB4O6F2", "space_group": "P2_1/c", "property": "band gap under pressure", "method": {"name": "r²SCAN, from cells of slightly less and more volume with the shape and atoms relaxed, at 0 K", "program": "dft", "known_error": "In our tests of r²SCAN on nine mostly stiff crystals without moments, the gap's dE/d ln V was on average 1.0 eV from the measured one and its dE/dP 7 meV per GPa, though a soft crystal's error per GPa can be many times that."}, "notes": ["The remaining notes are on the crystal's structure and ground state.", "The gap in r²SCAN is typically 20 to 30% too narrow, by our tests."], "values": {"gap_slope_with_pressure_meV_per_GPa": 139, "gap_slope_with_log_volume_eV": -5.34, "least_direct_gap_slope_with_log_volume_eV": -5.93, "hydrostatic_bulk_modulus_GPa": 38.5}, "structure": {"cell": {"a": 6.647, "b": 7.743, "c": 13.03, "beta": 119.45}, "sites": [["Ba", "4e", 0.185, 0.1354, 0.2239], ["B", "4e", 0.1195, 0.2144, 0.945], ["B", "4e", 0.1939, 0.6805, 0.0222], ["B", "4e", 0.2617, 0.6813, 0.2236], ["B", "4e", 0.4629, 0.7164, 0.9369], ["O", "4e", 0.0366, 0.2032, 0.5177], ["O", "4e", 0.0568, 0.7129, 0.6781], ["O", "4e", 0.2562, 0.6838, 0.9353], ["O", "4e", 0.3332, 0.2076, 0.4604], ["O", "4e", 0.3467, 0.6631, 0.1389], ["O", "4e", 0.4543, 0.7498, 0.8317], ["F", "4e", 0.1753, 0.0369, 0.9833], ["F", "4e", 0.2066, 0.5116, 0.2498]], "relaxed_in": "r²SCAN", "starting_structure": "a calculated one from the Open Quantum Materials Database"}, "ground_state": {"method": "r²SCAN", "program": "dft", "energy_above_hull_meV_per_atom": 0, "band_gap_eV": 7.34, "magnetic_order": "none"}, "notes_on_the_results": {"notes": ["With 2% less and more volume (steps of 0.02 in ln V), and the shape and atoms relaxed, the pressure changes by +0.85 and −0.69 GPa, which is a bulk modulus of 38.5 GPa. Each 1% of volume changes a by 0.12%, b by 0.76% and c by 0.16%, and the angles too.", "The r²SCAN gap changes by +109 meV when squeezed and by −105 meV when stretched, so dE/d ln V is −5.34 eV and dE/dP is 138.9 meV per GPa.", "The least direct gap changes by +114 meV when squeezed and by −123 meV when stretched, so its dE/d ln V is −5.93 eV and its dE/dP is 154.2 meV per GPa."]}, "run_times": {"this_property": ["r²SCAN relaxation in a fixed cell, 7 runs (52 atoms, 72 k-points): from 46 s (3 steps) to 2.0 min (6 steps) on 16 vCPUs (Intel Xeon), summing to 10 min.", "r²SCAN single point with band energies, 3 runs (52 atoms, 18 k-points, bands at 39 k-points): 11 to 46 s each on 16 vCPUs, summing to 69 s.", "Together these used 3.1 vCPU-hours."]}}